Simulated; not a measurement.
{"formula": "Zn4TeSe3", "space_group": "R3m", "property": "point defect", "of": {"defect": "Te on Se's site", "site": ["Se", "3a", 0, 0, 0.061]}, "method": {"name": "HSE06 supercell at one k-point, with the atoms held where r²SCAN+rVV10 left them after a search in PBEsol, and corrected for its size", "program": "VASP 6.6.1, with our DFT code for the band gap and the permittivities, and pydefect 0.10.1 for the correction", "known_error": "This sort of defect wasn't checked systematically, but donors' levels deeper than 0.1 eV were 0.3 eV from measured ones on average, and anion vacancies' 0.5 eV."}, "notes": ["Charges from +2 to −2 were calculated, in a supercell of 56 atoms whose images lie 10.8 Å apart. There, at one mean-value k-point, away from Γ, VASP relaxed 15 defect structures with PBEsol, and then, with r²SCAN+rVV10, the best at each charge that the defect held. A relaxation stops, often at its first step in the second functional, once it is predicted to gain under 4 meV more in the first or 8 meV in the second, and that gain is counted. One that runs out of steps may have up to 50 meV left. The size correction (after Kumagai and Oba) uses a static permittivity of 9.6 to 9.8 by axis. Of three sites it is on the one that is lowest at a charge of 0, by 0.00 and 0.02 eV in PBEsol. Its other charges were started only there, and on another site its levels may differ.", "An electron that might trap itself beside it wasn't sought. Only the nearest neighbours are listed, so longer bonds may be left out.", "The remaining notes are on the crystal's structure and ground state.", "Without spin–orbit coupling, a narrow gap in r²SCAN+rVV10 of a compound of Sb, Te, Hg or Tl can be too wide as well as too narrow.", "With spin–orbit coupling a gap in r²SCAN+rVV10 is usually too narrow, so it needn't be nearer the real one than the gap without."], "structure": {"cell": {"a": 4.07, "c": 39.843}, "sites": [["Zn", "3a", 0, 0, 0], ["Zn", "3a", 0, 0, 0.2418], ["Zn", "3a", 0, 0, 0.4943], ["Zn", "3a", 0, 0, 0.7469], ["Te", "3a", 0, 0, 0.3077], ["Se", "3a", 0, 0, 0.061], ["Se", "3a", 0, 0, 0.5557], ["Se", "3a", 0, 0, 0.8083]], "relaxed_in": "r²SCAN+rVV10", "starting_structure": "a calculated one from the Alexandria database"}, "values": {"host_band_gap_eV": 1.52, "stable_charges": [0], "transition_levels": []}, "ground_state": {"method": "r²SCAN+rVV10", "program": "our DFT code", "energy_above_hull_meV_per_atom": 23, "magnetic_order": "none"}, "notes_on_the_results": {"notes": ["VASP then ran HSE06 on one of the defect's structures and on the perfect cell, with the atoms held. Those are the states that were stable in r²SCAN or might become so, and the hybrid hasn't tested any other charge. The valence-band top is the perfect cell's highest level, moved by r²SCAN's step from its k-point to the true top, and the gap of 1.5 eV is HSE06's by our DFT code. These values leave out spin–orbit coupling, which narrows the ground state's gap by 0.27 eV.", "The defect is neutral at every Fermi level, with no level found in the gap. No positive state was found to be stable in the gap. No negative state was found to be stable in the gap.", "Counting from the valence-band top, the study from r²SCAN+rVV10's energies, in the same gap, has no level in the gap.", "At a charge of 0, it has 4 Zn at 2.57 to 2.60 Å, where Se had 4 Zn at 2.43 to 2.47 Å."]}, "run_times": {"this_property": ["Our DFT code, r²SCAN single point, 2 runs (8 atoms): 8 s (64 k-points) and 9 s (256 k-points) on 4 vCPUs.", "Our DFT code, r²SCAN single point with band energies, 3 runs (8 atoms): from 7 s (64 k-points, bands at 3 k-points) to 22 s (64 k-points, bands at 48 k-points) on 4 vCPUs, summing to 36 s.", "Our DFT code, HSE06 single point (8 atoms, 100 k-points): 50 s on 16 vCPUs (AMD EPYC).", "Our DFT code, r²SCAN DFPT Γ-point phonons, permittivity and Born charges with their ground state (8 atoms, 128 k-points, 432-point k-mesh for the density and further k-points of its own for the field's response): 63 s on 16 vCPUs (AMD EPYC).", "pydefect, finite-size charge corrections, 12 runs: 2 to 4 s each on 4 vCPUs (AMD EPYC), summing to 31 s.", "Its runs, timed or not, include those on the perfect crystal, and the semilocal search for the defect's structures."]}}